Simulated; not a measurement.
{"material": "Ni5Al3", "structure_type": "space group Cmmm", "space_group": "Cmmm (65)", "method": "Plane-wave PAW DFT, on a perfect, fully ordered crystal. r²SCAN, PBEsol and RPBE each relaxed it at 0 K within its space group, and searched its primitive cell for a lower electronic or magnetic state. Each keeps its own lattice. The main method is r²SCAN, whose lattice and moments any further method takes, with no such search. Spin–orbit coupling is left out unless it's named. The linearised Boltzmann equation was solved with harmonic phonons and their couplings from density-functional perturbation theory. It leaves out thermal expansion, anharmonicity, defects, and scattering by other electrons or by spins. A mean resistivity is that of the mean conductivity. A mean free path is the Fermi surface's ρλ over the resistivity, unless it's weighted by the current.", "lab_check": "This method missed its lab check. At room temperature the main method differed from the measured phonon-limited resistivities of 10 compounds by a factor of 1.6 on average (7 too low). Studies of one compound can differ by 70%. It differed from 16 less certain values, most of which include defects' resistance, by a factor of 1.9 on average (15 too low).", "conventional_cell_by_method": {"r²SCAN": {"a_A": 6.5772, "b_A": 7.4016, "c_A": 3.7279}, "PBEsol": {"a_A": 6.5769, "b_A": 7.3931, "c_A": 3.7206}, "RPBE": {"a_A": 6.713, "b_A": 7.5512, "c_A": 3.7983}}, "primitive_cell_in_r²SCAN": {"vectors_A": [[3.2886, -3.7008, 0.0], [3.2886, 3.7008, 0.0], [0.0, 0.0, 3.7279]], "fractional_sites": [["Al", 0.5, 0.5, 0.0], ["Al", 0.779, 0.221, 0.5], ["Al", 0.221, 0.779, 0.5], ["Ni", 0.0, 0.0, 0.0], ["Ni", 0.0, 0.5, 0.0], ["Ni", 0.5, 0.0, 0.0], ["Ni", 0.2761, 0.2761, 0.5], ["Ni", 0.7239, 0.7239, 0.5]]}, "by_method": {"r²SCAN": {"resistivity_uohm_cm": {"295 K": {"along a": 10.8, "along b": 18.6, "along c": 10.8, "mean": 12.6}, "373 K": {"along a": 14.2, "along b": 24.2, "along c": 14.2, "mean": 16.5}, "673 K": {"along a": 27.1, "along b": 45.4, "along c": 27.1, "mean": 31.3}}, "at_295_K": {"mean_free_path_nm": {"along a": 9.93, "along b": 9.85, "along c": 10.1}, "current_weighted_mean_free_path_nm": {"along a": 11.2, "along b": 10.9, "along c": 11.0}}, "on_the_0_K_Fermi_surface": {"electron_phonon_coupling": 0.19, "transport_coupling": {"along a": 0.215, "along b": 0.209, "along c": 0.193}, "log_mean_phonon_meV": 21.2, "squared_plasma_energy_eV2": {"along a": 20.8, "along b": 11.6, "along c": 18.6}}}, "PBEsol": {"resistivity_uohm_cm": {"295 K": {"along a": 11.5, "along b": 18.1, "along c": 11.2, "mean": 12.9}, "373 K": {"along a": 15.0, "along b": 23.6, "along c": 14.6, "mean": 16.9}, "673 K": {"along a": 28.4, "along b": 44.1, "along c": 27.6, "mean": 31.9}}, "at_295_K": {"mean_free_path_nm": {"along a": 9.56, "along b": 9.49, "along c": 9.65}, "current_weighted_mean_free_path_nm": {"along a": 10.8, "along b": 10.5, "along c": 10.5}}, "on_the_0_K_Fermi_surface": {"electron_phonon_coupling": 0.188, "transport_coupling": {"along a": 0.213, "along b": 0.209, "along c": 0.193}, "log_mean_phonon_meV": 20.9, "squared_plasma_energy_eV2": {"along a": 19.7, "along b": 12.1, "along c": 18.2}}}, "RPBE": {"resistivity_uohm_cm": {"295 K": {"along a": 13.2, "along b": 20.3, "along c": 12.7, "mean": 14.8}, "373 K": {"along a": 17.3, "along b": 26.4, "along c": 16.6, "mean": 19.2}, "673 K": {"along a": 32.2, "along b": 49.0, "along c": 31.1, "mean": 35.9}}, "at_295_K": {"mean_free_path_nm": {"along a": 8.79, "along b": 8.57, "along c": 8.81}, "current_weighted_mean_free_path_nm": {"along a": 9.96, "along b": 9.56, "along c": 9.66}}, "on_the_0_K_Fermi_surface": {"electron_phonon_coupling": 0.192, "transport_coupling": {"along a": 0.218, "along b": 0.215, "along c": 0.198}, "log_mean_phonon_meV": 19.6, "squared_plasma_energy_eV2": {"along a": 17.8, "along b": 11.1, "along c": 16.5}}}}, "mean_resistivity_at_295_K": {"range_across_methods_as_percent_of_their_mean": 16.0, "over_copper's_in_the_same_functional": {"r²SCAN": 7.58, "PBEsol": 7.98, "RPBE": 7.91}}, "convergence_in_r²SCAN_at_295_K": {"meshes": {"electrons": [12, 12, 16], "phonons": [3, 3, 4], "scattering": [12, 12, 16]}, "compared_with": {"electrons": [20, 20, 24], "phonons": [5, 5, 6], "scattering": [18, 18, 24]}, "largest_change_of_the_resistivity_along_an_axis_percent": 0.1}, "run_times": ["r²SCAN relaxation of the crystal, with a search for lower electronic states, in the DFT code (8 atoms): 131 s on 16 vCPUs (AMD EPYC).", "PBEsol relaxation of the crystal, with a search for lower electronic states, in the DFT code (8 atoms): 70 s on 32 vCPUs (AMD EPYC).", "RPBE relaxation of the crystal, with a search for lower electronic states, in the DFT code (8 atoms): 68 s on 32 vCPUs (AMD EPYC).", "r²SCAN phonons and phonon-limited resistivity, in the DFT code, 2 runs (8 atoms): 2,031 to 2,421 s each on 32 vCPUs (AMD EPYC).", "PBEsol phonons and phonon-limited resistivity, in the DFT code, 2 runs (8 atoms): 1,377 to 1,518 s each on 32 vCPUs (AMD EPYC).", "RPBE phonons and phonon-limited resistivity, in the DFT code, 2 runs (8 atoms): 1,637 to 1,893 s each on 32 vCPUs (AMD EPYC).", "phonons and phonon-limited resistivity in the DFT code, with no result as it passed its time limit: 18,004 s on 32 vCPUs (AMD EPYC).", "r²SCAN phonons and phonon-limited resistivity, in the DFT code (8 atoms): 571 s on one H200."]}